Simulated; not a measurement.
{"material": "amorphous Al₆₂P₂₅Na₁₃ oxide", "nominal_atomic_percent": {"Al": 23.66, "Na": 4.96, "O": 61.83, "P": 9.54}, "how_its_cells_were_made": "The learned potential PET-MAD-S 1.6 cooled 6 melts of about 100 atoms (starting temperature 3600 to 4200 K) at 79 to 92 K/ps, with its pressure corrected to DFT's, to 45% of their starting temperature, and then to 300 K in a few ps. VASP, in r²SCAN+rVV10 without spin, then relaxed each glass's atoms and volume at 0 K. Springs kept the hot anions from pairing. So fast a quench leaves more disorder than a real glass has, and the composition may really crystallise or unmix.", "cell": "Number 5 of 6. One cell's values scatter about the glass's.", "atoms_in_the_cell": {"Al": 24, "Na": 5, "O": 61, "P": 9}, "structure": {"method": "A learned potential's quench, last relaxed in r²SCAN+rVV10 by our DFT code.", "cubic_cell_side_angstrom": 10.74, "positions_angstrom": {"Al": [[1.42, 8.59, 9.53], [4.0, 0.18, 5.67], [3.17, 0.86, 2.57], [0.19, 9.97, 1.66], [4.25, 4.42, 10.39], [7.35, 8.96, 0.43], [0.57, 2.36, 1.12], [3.78, 5.98, 2.18], [8.44, 1.06, 1.04], [7.15, 3.24, 0.67], [9.98, 0.53, 5.22], [7.93, 2.28, 8.49], [2.59, 3.58, 2.42], [3.28, 5.5, 5.28], [8.71, 3.34, 5.88], [5.7, 3.24, 6.37], [1.69, 3.1, 9.05], [4.95, 2.09, 9.34], [5.53, 8.92, 6.83], [0.22, 3.43, 4.32], [3.4, 2.67, 4.94], [2.92, 9.18, 1.32], [9.02, 6.08, 4.42], [1.41, 10.12, 4.26]], "Na": [[10.22, 5.23, 9.51], [4.94, 8.58, 3.34], [8.44, 9.26, 3.54], [6.22, 6.23, 8.66], [6.2, 2.01, 3.6]], "O": [[10.47, 10.44, 3.79], [0.69, 0.07, 6.16], [5.59, 5.81, 2.42], [6.14, 2.52, 8.07], [3.85, 2.48, 3.21], [10.23, 0.87, 1.2], [7.68, 2.3, 2.01], [3.07, 6.35, 6.89], [1.18, 9.13, 0.43], [3.41, 2.92, 9.45], [0.53, 3.14, 10.33], [5.44, 5.91, 10.73], [1.65, 8.48, 4.85], [4.1, 4.01, 5.85], [4.87, 0.38, 9.47], [2.81, 0.47, 4.41], [3.44, 7.64, 1.95], [1.65, 4.78, 8.35], [1.24, 1.77, 7.94], [3.36, 9.28, 10.27], [0.65, 3.49, 2.58], [10.1, 7.38, 4.97], [8.68, 0.69, 8.01], [4.03, 5.34, 8.89], [1.77, 10.11, 2.51], [4.18, 10.35, 1.93], [0.82, 7.05, 2.95], [1.73, 3.05, 5.01], [3.1, 5.04, 3.5], [9.66, 4.58, 4.94], [9.19, 6.29, 2.71], [6.38, 7.44, 6.72], [7.12, 2.94, 5.38], [2.99, 0.19, 7.1], [8.66, 9.0, 10.0], [7.71, 10.28, 1.45], [8.03, 2.13, 10.26], [8.37, 6.78, 8.82], [4.76, 1.72, 5.7], [9.85, 8.54, 1.94], [8.84, 3.43, 7.6], [3.25, 4.65, 1.07], [6.72, 10.07, 7.43], [10.63, 7.81, 8.96], [2.3, 7.1, 9.12], [5.54, 3.16, 10.68], [8.5, 10.45, 5.71], [10.66, 6.43, 0.66], [4.87, 6.46, 4.98], [4.92, 9.53, 5.37], [7.11, 7.41, 1.24], [6.27, 5.04, 6.65], [9.83, 2.2, 5.03], [8.97, 8.93, 7.55], [1.45, 5.99, 5.11], [7.35, 6.36, 4.76], [5.87, 8.99, 10.24], [7.5, 4.94, 0.95], [1.18, 10.05, 8.51], [4.49, 8.93, 8.2], [2.22, 1.92, 1.49]], "P": [[4.67, 9.6, 9.56], [10.28, 7.04, 1.94], [6.43, 6.03, 1.16], [8.19, 10.24, 7.21], [2.73, 5.91, 8.29], [0.84, 7.22, 4.54], [6.18, 6.26, 5.75], [9.15, 8.04, 8.91], [1.53, 0.35, 7.48]]}}, "density": {"method": "The volume that VASP's r²SCAN+rVV10 gave after the learned potential's quench.", "known_error": "It was 4% from the measured density (root mean square) in 45 oxide glasses and dense films.", "g_per_cm3": 2.7}, "thermal_conductivity": {"method": "Calculated by the harmonic theory of Allen and Feldman, in r²SCAN+rVV10 without spin, by our plane-wave PAW DFT code. That relaxed the cell's atoms again at its volume, to 0.003 eV/Å, and found its force constants by perturbation theory, at 500 eV and Γ. They were interpolated to 4×4×4 wavevectors, with the long-ranged forces of the Born charges. A mode's diffusivity sums its couplings to the others by the heat flux, and we gave that sum's delta function a Gaussian's standard deviation of 1.5 meV, which is four spacings of the lower half of the modes. The modes have Bose–Einstein statistics, and the structure is frozen at every temperature. Anharmonicity, the long free paths of sound waves, any electrons' heat and a film's interfaces are left out.", "known_error": "It usually reads low, and it failed its check on films. For about 55 bulk oxide glasses at room temperature, it gave a median 0.8 of the measured value, and 0.65 to 1.1 for eight in ten. About a quarter of those were measured as diffusivities, which we multiplied by our own heat capacities. For 19 oxide and nitride films the median was 0.8 too, but that range was 0.5 to 1.6, and it predicted the changes between one laboratory's films no better than assuming none. In–Zn and In–Ga–Zn oxides read 0.45 to 0.75, and no oxide of Hf or Zr could be checked. Other temperatures are nearly unchecked, and the cold values can be much lower still, as Si₃N₄'s was at 100 K.", "at_300_k_w_per_m_k": 0.957, "along_x_y_and_z_at_300_k_w_per_m_k": [0.954, 1.07, 0.847], "by_temperature_w_per_m_k": {"100 K": 0.456, "150 K": 0.648, "200 K": 0.786, "250 K": 0.885, "300 K": 0.957, "400 K": 1.05, "500 K": 1.11, "600 K": 1.14}}, "dielectric_response": {"method": "Perturbation theory in r²SCAN+rVV10 by our DFT code, on a shifted 2×2×2 mesh, with the ions' part from the harmonic modes at Γ. One soft mode can dominate that part in a cell.", "known_error": "These weren't themselves checked against measurements. In 356 oxide cells both constants were a median 2% above those of a method in VASP, whose static constant erred by about 25% against measured oxides. That one was 1.6 to 1.8 times too high for five of nine films with much La or Zr, and only 0.4 to 0.6 of the four highest measured constants, those of Nb₂O₅, SrTa₂O₆, LaLuO₃ and a bismuth borate.", "electronic_dielectric_constant": 2.45, "static_dielectric_constant": 6.44, "mean_born_charges_e": {"Al": 2.67, "Na": 1.11, "O": -1.65, "P": 3.47}}, "run_times": ["r²SCAN+rVV10 relaxation, perturbation theory with a field and Allen–Feldman sums in our DFT code (99 atoms): 260 s on 16 vCPUs (AMD EPYC)."]}